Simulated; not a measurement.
{"formula": "CsTl2TiI6", "space_group": "P1", "property": "magnetic ground state among collinear orders", "method": {"name": "r²SCAN+U+rVV10 (U = 1.4 eV on Ti)", "program": "dft", "known_error": "On oxides and halides with a U in our tests, it told rightly whether a magnet has a net moment or is an antiferromagnet in 158 of 184, missed measured ordered moments by 0.3 μB on average, and gave an order to 10 of 11 that really have none. Its competing phases and elements may have used any of our builds. Put on one zero, their energies agreed within 0.13 meV per atom in nine of ten, but about one magnetic run in fifty ended in another state."}, "notes": ["The moments are spins alone, and a site's is that within a sphere whose radius is about 0.4 of its atom's shortest bond.", "The values with spin–orbit coupling rest on a further run, with no atom moved and the spins started along c. All the others leave it out.", "In our tests on five chlorides and bromides, the gap in r²SCAN with a U was up to 1.5 eV too narrow.", "With spin–orbit coupling a gap in r²SCAN+U+rVV10 is usually too narrow, so it needn't be nearer the real one than the gap without.", "A U can give moments to a compound with one d electron that really has none, as it does the metal SrVO₃, and VO₂, whose ions really pair.", "With a U, an order of the d orbitals can distort a crystal far more than it really does."], "caution": "Some of these results are doubtful; see the notes after them.", "structure": {"cell": {"a": 7.413, "b": 8.505, "c": 8.537, "alpha": 97.84, "beta": 111.5, "gamma": 112.5}, "sites": [["Cs", "1a", 0, 0, 0], ["Tl", "1a", 0.3485, 0.5462, 0.1229], ["Tl", "1a", 0.3658, 0.1377, 0.6991], ["Ti", "1a", 0.011, 0.5512, 0.5013], ["I", "1a", 0.2153, 0.7996, 0.3403], ["I", "1a", 0.2292, 0.3636, 0.4336], ["I", "1a", 0.3846, 0.7847, 0.8391], ["I", "1a", 0.6432, 0.3082, 0.1718], ["I", "1a", 0.8115, 0.7664, 0.527], ["I", "1a", 0.8607, 0.3221, 0.6929]], "relaxed_in": "r²SCAN+U+rVV10 (U = 1.4 eV on Ti)", "starting_structure": "a calculated one from the Alexandria database"}, "values": {"magnetic_order": "ferromagnetic", "kind_of_order_is_decided_in_this_method": false, "net_moment_μB_per_formula_unit": 1.0, "magnetisation_T": 0.027, "site_moments_μB": {"Ti": 0.97}, "with_spin_orbit": {"sizes_of_spin_moments_μB": {"Ti": 0.97}, "net_spin_moment_μB_per_formula_unit": 1.0}, "without_it_on_the_same_k_points": {"sizes_of_spin_moments_μB": {"Ti": 0.97}, "net_spin_moment_μB_per_formula_unit": 1.0}, "list_of_orders": [{"order": "parallel spins", "energy_meV_per_magnetic_atom": 0}, {"order": "spins opposed in none of the Ti–Ti pairs at 7.41 Å, all at 8.51 Å and none at 8.54 Å", "energy_meV_per_magnetic_atom": 0.1}, {"order": "spins opposed in none of the Ti–Ti pairs at 7.41 Å, none at 8.51 Å and all at 8.54 Å", "energy_meV_per_magnetic_atom": 0.3}, {"order": "spins opposed in none of the Ti–Ti pairs at 7.41 Å, all at 8.51 Å and all at 8.54 Å", "energy_meV_per_magnetic_atom": 0.4}, {"order": "spins opposed in all of the Ti–Ti pairs at 7.41 Å, all at 8.51 Å and none at 8.54 Å", "energy_meV_per_magnetic_atom": 0.4}]}, "ground_state": {"method": "r²SCAN+U+rVV10", "program": "dft", "energy_above_hull_meV_per_atom": 85}, "notes_on_the_results": {"notes": ["By their coarse meshes of k-points, the list's energies can be several meV off.", "The crystal's relaxation moved far from the starting structure.", "The crystal's relaxation began in space group R3 with 10 atoms in the primitive cell, and didn't keep that symmetry.", "The magnetic order is undecided, since the lowest states are too close to rank with confidence. One of them has opposed spins and no net moment, and the values are for another. The spins lie 7.4 Å or more apart and hardly couple, so they would be paramagnetic at all but the lowest temperatures.", "This is the lowest state found from 13 collinear starts. The list's distances and energies, per Ti, are from rougher runs with fewer k-points, on the structure relaxed from parallel spins. With the full k-points, and relaxed only where that promised a gain, the best other state lies 0.1 meV per Ti higher. In the rougher runs, an opposed order at +0.4 meV per Ti has a gap in r²SCAN+U+rVV10 that is 0.08 eV wider than parallel spins'. The list leaves out further states, from +0.4 up.", "The electrons with a U may settle in several states, and this is the lowest that a search found in this cell. The orbitals with a U have less symmetry than the starting structure, and the atoms were free to follow. A run that starts from free atoms' orbitals, with high parallel spins, ends instead in a metal. That lies 40 meV per atom above the lowest state that a search of the orbitals finds, with both on a starting guess that a learned potential had relaxed and DFT hadn't."]}}